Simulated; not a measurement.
{"formula": "Ti4O3F9", "space_group": "C2", "property": "Bader charges", "method": {"name": "r²SCAN+U (U = 1.4 eV on Ti), with Bader's analysis of the density", "program": "our DFT code", "known_error": "In our tests on over 100 crystals, our DFT code's and VASP's mean charges of an element differed by 0.01 e in the median, and by about 0.3 e at most, in perchlorates, where our DFT code's match a calculation with all the electrons."}, "notes": ["Sites are numbered by element in the order of the structure's list, and are given only where an element's atoms differ by 0.05 e or more.", "A Bader charge is not an oxidation state: in a salt it's usually smaller, and in an alloy it also counts how the atoms share the space.", "Our own script averages the atoms' charges, and gives any maximum of the density on a bond between two like atoms of a non-metal or metalloid to those atoms.", "The remaining notes are on the crystal's structure and ground state.", "In our tests on five chlorides and bromides, the gap in r²SCAN with a U was up to 1.5 eV too narrow. We have tested no fluoride, whose gap may be several eV too narrow.", "r²SCAN+U can choose the wrong magnetic order, or give one to a crystal that really has none.", "A U can give moments to a compound with one d electron that really has none, as it does the metal SrVO₃, and VO₂, whose ions really pair."], "caution": "The crystal's structure or ground state is in some doubt; see the notes after the results.", "values": {"mean_charges_e": {"Ti": 2.42, "O": -1.04, "F": -0.73}, "charges_of_unlike_sites_e": {"Ti1": 2.37, "Ti2": 2.48}, "mean_basin_volumes_Å3": {"Ti": 7.1, "O": 16.3, "F": 14.8}}, "structure": {"cell": {"a": 9.182, "b": 5.339, "c": 9.423, "beta": 109.46}, "sites": [["Ti", "4c", 0.1097, 0, 0.8804], ["Ti", "4c", 0.1213, 0.4674, 0.3635], ["O", "2a", 0, 0.924, 0], ["O", "4c", 0.0361, 0.2154, 0.2555], ["F", "2b", 0, 0.4487, 0.5], ["F", "4c", 0.0364, 0.7085, 0.7472], ["F", "4c", 0.2868, 0.7823, 0.998], ["F", "4c", 0.2163, 0.794, 0.4926], ["F", "4c", 0.2519, 1.0655, 0.7492]], "relaxed_in": "r²SCAN+U (U = 1.4 eV on Ti)", "starting_structure": "a guess, made by putting other elements into another crystal's structure, and relaxing or resizing it with learned potentials"}, "ground_state": {"method": "r²SCAN+U", "program": "our DFT code", "energy_above_hull_meV_per_atom": 16, "magnetic_order": "ferromagnetic", "kind_of_order_is_decided_in_this_method": false}, "notes_on_the_results": {"notes": ["The basins leave out 3% of the cell, where the density is under 0.001 electrons per bohr³.", "The remaining notes are on the crystal's structure and ground state.", "The crystal's relaxation moved far from the starting structure.", "The magnetic order is undecided, since the lowest states are too close to rank with confidence.", "The gap depends on the order: in r²SCAN+U and on the same k-points, another state, with opposed spins and no net moment, has a gap that is 0.33 eV wider."]}, "run_times": {"this_property": ["Our DFT code, r²SCAN+U single point with Bader charges (16 atoms, 192 k-points, spin-polarised): 40 s on 16 vCPUs (AMD EPYC)."]}}